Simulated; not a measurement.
{"formula": "ScCo2", "space_group": "Fd-3m", "property": "optical response and colour of a metal", "method": {"name": "r²SCAN", "program": "dft", "known_error": "In our tests on 21 metals, its reflectance near 633 nm missed the measured one by 4 percentage points in the median, but by 19 to 28 in copper, TiN and AuAl₂, and in an earlier test by 38 in VN."}, "notes": ["The spectrum is that of independent particles, without local fields or spin–orbit coupling. The free electrons' damping isn't calculated, but taken as 0.1 eV. The transitions between bands are smeared by 0.1 eV, and their lifetimes, which would smooth peaks and dips, are left out.", "A reflectance is a flat surface's at normal incidence, and the colour is that of its mirror reflection in daylight. They and ε are means over polarisations. The film is free-standing and has that mean ε, and the sunlight is AM1.5G. The sphere is far smaller than the wavelength, and a value for a range is a mean over photon energy.", "These are the figures of the magnetic order that is given, and can change much with that order. The plasma energy and colour can be far off if the moments are false.", "The lowest plasmon is taken as the first energy at which ε₁ rises through zero with an ε₂ under 2, or under 5 if that zero is sharp. The strongest peak of energy loss can lie far higher. Over 8 eV ε₁ often grazes zero, so the plasmon can be many eV wide, and another zero could have counted. Its energy hasn't been tested against measurement.", "The remaining notes are on the crystal's structure and ground state.", "r²SCAN can give a metal moments that are too large, or that the real one lacks, and can choose the wrong order."], "values": {"unscreened_plasma_energy_of_free_electrons_eV": 3.65, "lowest_plasmon_eV": 9.41, "interband_onset_eV": null, "reflectance_percent": {"450 nm": 59, "550 nm": 57, "633 nm": 62, "650 nm": 63}, "permittivity_at_633_nm": {"ε1": -7.0, "ε2": 22}, "interband_ε2": {"0.5 eV": 40, "0.75 eV": 45, "1 eV": 59, "1.25 eV": 49, "1.5 eV": 36, "2 eV": 21, "3 eV": 13, "5 eV": 8.1}, "plasmonic_quality_−ε1/ε2_at_633_nm": 0.33, "colour_CIELAB": {"L*": 81, "a*": 2, "b*": -1, "C*": 2}, "sunlight_absorbed_by_an_opaque_piece_percent": 37, "daylight_through_a_10_nm_film_percent": 21, "absorption_of_a_small_sphere_in_water_um2_per_um3": {"400 to 700 nm": 14, "700 to 1350 nm": 3.5}, "mean_interband_ε2_from_800_to_2500_nm": 47}, "structure": {"origin_choice": 2, "cell": {"a": 6.896}, "sites": [["Sc", "8a", 0.125, 0.125, 0.125], ["Co", "16d", 0.5, 0.5, 0.5]], "relaxed_in": "r²SCAN", "starting_structure": "a measured one from the Crystallography Open Database"}, "ground_state": {"method": "r²SCAN", "program": "dft", "energy_above_hull_meV_per_atom": 0, "magnetic_order": "ferromagnetic"}, "notes_on_the_results": {"notes": ["The mean ε₁ first rises through zero at 0.58 eV, but with an ε₂ of 42 that is too damped to count as a plasmon. The lowest zero that is sharp, or has little loss, is the plasmon at 9.41 eV.", "Up to 8 eV, the mean ε₂ of the transitions between bands has a local peak of 63 at 1.0 eV. It is already over 1 at 0.3 eV, the lowest energy that is looked at, so no onset is given. A clear window, in which it stays under 1 just above the plasmon, is looked for only where the plasmon lies under 5 eV.", "The absorption of a small sphere of it in water has no strong, clear peak between 0.5 and 5 eV, but rises to 66 μm² per μm³ by 5 eV. The sphere's plasmon needs ε₁ near −3.5 and a small ε₂."]}, "run_times": {"this_property": ["r²SCAN single point with independent-particle optics (6 atoms, 10×10×10 k-mesh, 57 empty bands, spin-polarised): 2.4 min on 4 vCPUs (AMD EPYC)."]}}